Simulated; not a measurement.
{"step": "CCCC* → 2 C2*", "face": "Ru(10-15)", "about": "Part of a network of reactions for the thermal atomic layer deposition of Ru on itself. The slab was cut from the crystal at rev-vdW-DF2's lattice (a = 2.711, c = 4.276 Å), and is 7.2 Å thick, with its lowest 50% of atoms held. It has narrow (0001) terraces, between steps of both close-packed sorts. In rev-vdW-DF2's tests of this slab with Cl, CO and an adatom, a finer k-mesh than the energies' moved an energy of adsorption by up to 0.01 eV (0.6%), a wider cell (where the site was the same) by 0.01 eV (0.6%), and more held layers by 0.13 eV (7.0%), where the percentages are of those energies' mean size.", "method": "Plane-wave PAW DFT in our DFT code. rev-vdW-DF2 made the structures and vibrations, from starts that learned potentials proposed, and r²SCAN+rVV10, optB88-vdW and RPBE are single points on those structures. optB88-vdW is close kin to rev-vdW-DF2, so their agreement shows little, and RPBE has no dispersion, so it binds large fragments too weakly. A star marks what is adsorbed. Each fragment is alone in its cell on a clean face, where a film that grows is crowded and rough. Energies are electronic, with no zero-point energy unless they say so. The slab is Ru80, with its lowest 40 atoms held, in a cell of 1.35 nm² by 20 Å, with a dipole correction. Its k-mesh is 2×2 shifted for structures and 3×3 for energies, which are extrapolated from a Gaussian smearing of 0.2 eV. Each energy had a search for lower electronic states. rev-vdW-DF2's also tested for a magnet, and the other methods have spin only where it found one. Wavenumbers are with the slab held still, so by the reduced mass the stretch of a bond to one of its atoms is too low, by up to about half where that atom is much the lighter. Reactants and products are each at their lowest found, and apart, from runs that aren't among those timed here. Atoms count as bonded within 1.22 times the sum of their covalent radii plus 0.1 Å, and hollows of different stacking aren't told apart.", "search": "The learned potential PET-MAD began 18 scans and 40 guesses with the bonds half made, and refined the lowest, which it also tried at 24 other places. Another learned potential climbed from 32 copies of the lowest tops. DFT tried 1 of the lowest paths, and a lower one may exist. Moves between sites and conformers are taken to be faster than the step. One calculator jumped between all these structures, which is the likely cause of any warning on its trajectory's energy.", "known_errors": ["Against 15 barriers of small molecules on Ru, Rh, Ir and NiAl, derived from measurements (three are those of functionals that match molecular beams, one of them RPBE), the mean absolute error was 0.41 eV (46% of the mean size) in rev-vdW-DF2, 0.50 (55%) in r²SCAN+rVV10, 0.35 (39%) in optB88-vdW and 0.16 (18%) in RPBE. On average rev-vdW-DF2 put the 7 from the gas 0.56 eV (77%) too low, the 5 splittings on the surface 0.29 eV (31%) too low and the 3 recombinations 0.28 eV (22%) too high. In rev-vdW-DF2, 29 differences between them of over 0.2 eV (0.87 on average) were 58% off, and 86% had the right sign. So rev-vdW-DF2 missed our pass mark (0.2 eV and 25%, with differences under 50% off and 85% right in sign). RPBE met it. Trends between faces are barely tested. No measured case had a halogen, a precursor or a large ligand, or was on Mo or a silicide.", "No measured case had B, Si, P, a bare cluster or a C–C scission, and the error in an energy of formation grows with each atom.", "A random 162 steps were searched again on PET-MAD alone, about three times as hard and from another seed. In rev-vdW-DF2 its top was over 0.1 eV lower (about 14% of a typical barrier) in 24, and that much higher in 11. Only 10 of the lower ones were converged saddles that lead to the products, and those were at most 0.5 eV lower.", "As a test of the program alone, VASP made r²SCAN+rVV10 single points on the same structures for 1099 steps of smaller fragments without spin. Its barriers differed from our DFT code's by a mean 0.004 eV (0.6% of their mean size), and by at most 0.03."], "outcome": "The top is a saddle that was converged on DFT's forces, with a negative curvature along its mode. DFT relaxations from its two sides gave the structures before and after it. Those could stop at 0.05 eV/Å, so either may be a shelf and no true minimum.", "top_above_the_reactants_eV": {"rev-vdW-DF2": 0.53, "r²SCAN+rVV10": 0.5, "optB88-vdW": 0.51, "RPBE": 0.53, "range": "0.03 eV, 6% of their mean size (0.03 eV without RPBE)"}, "reaction_energy_eV": {"rev-vdW-DF2": -1.13, "r²SCAN+rVV10": -1.32, "optB88-vdW": -1.17, "RPBE": -1.15, "range": "0.19 eV, 16% of their mean size (0.19 eV without RPBE)", "signs": "agree"}, "rates": {"about": "By transition-state theory, at kT/h over the highest in free energy of the top and the two sides, with no tunnelling, diffusion or count of equivalent paths. Where two fragments meet, a constant is per site, and is to be multiplied by both coverages. The adsorbate's atoms vibrate harmonically on a rigid slab, with imaginary modes and those under 50 cm⁻¹ raised to that, which understates the entropy of what is loosely bound.", "°C": [200, 300, 400], "forward": {"rev-vdW-DF2_zero_point_change_to_the_top_eV": -0.06, "rev-vdW-DF2_prefactor_over_the_top_at_300_°C_per_s": "1.4e+13", "log10_rate_constant_per_s": {"rev-vdW-DF2": [8.1, 9.0, 9.7], "r²SCAN+rVV10": [8.4, 9.3, 9.9], "optB88-vdW": [8.2, 9.2, 9.8], "RPBE": [8.0, 9.0, 9.7], "range": [0.4, 0.3, 0.2], "range_without_RPBE": [0.3, 0.3, 0.2]}}, "backward": {"rev-vdW-DF2_zero_point_change_to_the_top_eV": -0.02, "rev-vdW-DF2_prefactor_over_the_top_at_300_°C_per_s": "6.4e+12", "log10_rate_constant_per_s": {"rev-vdW-DF2": [-4.6, -1.6, 0.6], "r²SCAN+rVV10": [-6.4, -3.0, -0.6], "optB88-vdW": [-4.9, -1.8, 0.4], "RPBE": [-4.9, -1.8, 0.4], "range": [1.8, 1.4, 1.2], "range_without_RPBE": [1.8, 1.4, 1.2]}}}, "in_rev-vdW-DF2": {"apart": {"CCCC*": "C to 4 Ru (×2); C to 2 Ru (×2)", "C2*": "C to 3 Ru; C to 4 Ru"}, "along_the_path": {"before": {"eV_against_the_top_on_the_structures_mesh": -0.53, "parting_C2–C3_Å": 1.47, "bonded": "C to 4 Ru (×2); C to 2 Ru (×2)"}, "top": {"eV_against_the_top_on_the_structures_mesh": 0.0, "parting_C2–C3_Å": 1.9, "bonded": "C to 4 Ru (×2); C to 2 Ru (×2)"}, "after": {"eV_against_the_top_on_the_structures_mesh": -1.27, "parting_C2–C3_Å": 2.96, "bonded": "C to 3 Ru (×3); C to 4 Ru"}}, "at_the_top": {"bonds_to_the_slab_Å": {"C1–Ru(s)": [2.03, 2.11, 2.33, 2.42], "C2–Ru(s)": [2.03, 2.13], "C3–Ru(s)": [2.03, 2.13], "C4–Ru(s)": [2.03, 2.12, 2.33, 2.42]}, "own_bonds_Å": {"C1–C2": 1.39, "C2–C3": 1.9, "C3–C4": 1.39}, "bader_charge_e": -1.6, "bader_charges_e": {"C1": -0.47, "C2": -0.33, "C3": -0.33, "C4": -0.48}, "work_function_eV": {"clean": 4.87, "with_it": 5.06}, "d_band_centre_of_the_bonded_atoms_when_clean_eV": -1.45, "largest_move_of_a_slab_atom_Å": 0.13, "wavenumbers_cm-1": "574i 199 284 294 359 381 418 465 525 595 1199 1205", "structure_Å": "C1 0.00 0.00 0.30; C2 -1.25 -0.60 0.31; C3 -1.05 -2.50 0.32; C4 0.30 -2.82 0.30; Ru(s) -0.89 1.21 -1.48; Ru(s) -0.59 -1.49 -1.51; Ru(s) 1.38 1.43 -0.11; Ru(s) 1.66 -1.25 -0.10; Ru(s) -3.02 -0.39 -0.65; Ru(s) -2.73 -3.09 -0.65; Ru(s) -0.30 -4.20 -1.48; Ru(s) 1.96 -3.92 -0.11"}}, "run_times": ["a search for a fragment's poses with the learned potential PET-MAD (84 atoms): 549 s on 16 vCPUs (Intel Xeon).", "a search for a step's saddles with the learned potential PET-MAD (84 atoms): 734 s on 16 vCPUs (Intel Xeon).", "rev-vdW-DF2 search for a saddle and its ends in our DFT code, with the learned potential PET-MAD choosing the steps (84 atoms): 391 s on 16 vCPUs (AMD EPYC).", "rev-vdW-DF2 relaxation of a slab in our DFT code (80 atoms): 45 s on 16 vCPUs (AMD EPYC).", "rev-vdW-DF2 single point on a slab in our DFT code, with a search for lower electronic states, 3 runs (80 to 84 atoms): 34 to 349 s each on 16 vCPUs (AMD EPYC).", "r²SCAN+rVV10 single point on a slab in our DFT code, with a search for lower electronic states, 2 runs (80 to 84 atoms): 133 to 504 s each on 16 vCPUs (AMD EPYC, Intel Xeon).", "optB88-vdW single point on a slab in our DFT code, with a search for lower electronic states, 2 runs (80 to 84 atoms): 45 to 55 s each on 16 vCPUs (AMD EPYC).", "RPBE single point on a slab in our DFT code, with a search for lower electronic states, 2 runs (80 to 84 atoms): 31 to 48 s each on 16 vCPUs (AMD EPYC).", "searches for saddles and their ends with a learned potential, and not DFT (84 atoms): 23 s on one shared H100.", "rev-vdW-DF2 force constants of an adsorbate by finite differences in our DFT code (84 atoms): 411 s on 16 vCPUs (AMD EPYC)."]}